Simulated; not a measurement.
{"formula": "Pr2O2Te", "space_group": "I4/mmm", "property": "surface energy and band edges", "of": {"face": "(1 0 1)", "termination": "Pr, with O at 0.35 Å beneath it as cut"}, "method": {"name": "r²SCAN on a slab, with HSE06 for the band edges that are marked so", "program": "our DFT code", "known_error": "In our tests on ten faces, ionisation energies were on average 0.4 eV off in HSE06 and 0.8 in r²SCAN, and up to 1.1 and 1.7 too low (MgO), and seven faces' affinities 0.3 and 0.4 eV off on average, and up to 0.9 and 1.2; the surface energy is untested."}, "notes": ["The cut breaks 14.3 Pr–Te (3.57 Å) and 7.1 Pr–O (2.37 Å) bonds per nm², for the two new faces together.", "The band edges leave out the 4f levels of Pr, which may really lie in the gap and set the ionisation energy or the affinity.", "The slab is bare and stoichiometric. A learned potential (PET-OMat) chose its cut and starting positions, from which r²SCAN relaxed it, with its middle held. A reconstruction may have been missed.", "The remaining notes are on the crystal's structure and ground state.", "Pr is calculated as trivalent, with its 4f electrons held in the core, so their moment and levels are left out. Its PAW file is pslibrary's, regenerated with an added f projector that was set by agreement with VASP.", "Pr's filled 4f level can really lie above the anions' bands, and narrow the gap greatly.", "The gap in r²SCAN is usually too narrow, unless a real 4f level lies inside it.", "With spin–orbit coupling a gap in r²SCAN is usually too narrow, so it needn't be nearer the real one than the gap without.", "The ground state's values with spin–orbit coupling are our DFT code's without it, plus the changes that VASP finds in r²SCAN, since our DFT code can't add it with our PAW files that hold 4f electrons in the core."], "caution": "Some of these results are doubtful; see the notes after them.", "values": {"surface_energy_J_per_m2": 0.97, "ionisation_energy_eV": 2.94, "electron_affinity_eV": 0.89, "ionisation_energy_hse06_eV": 3.11, "electron_affinity_hse06_eV": 0.75, "gap_at_face_eV": 2.05, "tensile_surface_stress_averaged_over_directions_N_per_m": 0.4, "outer_atoms_move_out_from_slab_middle_A": {"Pr": -0.25}}, "structure": {"cell": {"a": 4.097, "c": 13.063}, "sites": [["Pr", "4e", 0, 0, 0.3406], ["O", "4d", 0, 0.5, 0.25], ["Te", "2a", 0, 0, 0]], "relaxed_in": "r²SCAN", "starting_structure": "a measured one from the Crystallography Open Database", "slab": {"atoms": 30, "thickness_A": 23.5, "surface_cell": {"a": 4.1, "b": 7.15, "gamma": 106.7}}}, "ground_state": {"method": "r²SCAN", "program": "our DFT code", "energy_above_hull_meV_per_atom": 0, "magnetic_order_without_4f_moments": "none"}, "notes_on_the_results": {"notes": ["The values leave out spin–orbit coupling, which takes the crystal's gap from 2.05 to 1.93 eV, and can move both band edges.", "Another cut of this face, which the learned potential puts about as low or lower, wasn't calculated to the end or failed a check.", "The remaining notes are on the crystal's structure and ground state.", "The ground state's band edges weren't searched for again with spin–orbit coupling, so its gap with that may be too wide."]}, "run_times": {"this_property": ["The learned potential PET-OMat, first guess at the structure, which DFT may not use (5 atoms): 7 s on 4 vCPUs (AMD EPYC).", "The learned potential PET-OMat, screening and relaxations of candidate slabs, 3 runs (at most 128 atoms): from 29 s (1 face) to 2.0 min (12 faces) on 16 vCPUs (AMD EPYC), summing to 3.2 min.", "Our DFT code, r²SCAN relaxation in a fixed cell, 2 runs (cell with vacuum, 5 steps): 33 s (25 atoms, 8 k-points) and 47 s (20 atoms, 9 k-points) on 4 vCPUs.", "Our DFT code, r²SCAN single point, 4 runs: from 4 s (5 atoms, 135 k-points) to 30 s (25 atoms, 15 k-points, cell with vacuum) on 4 vCPUs, summing to 64 s.", "Our DFT code, r²SCAN relaxation in a fixed cell (30 atoms, 9 k-points, cell with vacuum, 6 steps): 47 s on 4 vCPUs (Intel Xeon 6975P-C).", "Our DFT code, r²SCAN relaxation in a fixed cell, 4 runs (cell with vacuum): from 10 s (20 atoms, 16 k-points, 5 steps) to 63 s (30 atoms, 16 k-points, 6 steps) on 16 vCPUs, summing to 2.8 min.", "Our DFT code, r²SCAN single point, 4 runs (cell with vacuum): from 19 s (30 atoms, 15 k-points) to 44 s (35 atoms, 15 k-points) on 16 vCPUs (Intel Xeon), summing to 2.1 min.", "Our DFT code, r²SCAN single point, 6 runs: from 10 s (5 atoms, 105 k-points) to 40 s (20 atoms, 15 k-points, cell with vacuum) on 4 vCPUs (Intel Xeon), summing to 2.5 min.", "Our DFT code, r²SCAN single point with band energies, 3 runs (cell with vacuum): from 48 s (30 atoms, 15 k-points, bands at 32 k-points) to 62 s (35 atoms, 15 k-points, bands at 24 k-points) on 16 vCPUs (Intel Xeon), summing to 2.7 min.", "Our DFT code, r²SCAN single point with band energies, 2 runs (5 atoms, bands at 1 k-point): 5 s (75 k-points) and 8 s (147 k-points) on 4 vCPUs.", "Our DFT code, HSE06 single point with band energies (5 atoms, 147 k-points, bands at 4 k-points): 53 s on 16 vCPUs (Intel Xeon).", "Our DFT code, HSE06 single point, 3 runs (9 k-points, cell with vacuum): from 3.0 min (20 atoms) to 6.8 min (25 atoms) on 16 vCPUs (Intel Xeon), summing to 13 min.", "Together these used 7.0 vCPU-hours.", "These runs were for 4 cuts of its faces together."]}}